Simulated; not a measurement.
{"formula": "MnS2O6F2", "space_group": "P-3", "property": "electric field gradients and quadrupole couplings", "method": {"name": "r²SCAN+U+rVV10 (U = 1.7 eV on Mn)", "program": "dft", "known_error": "In our tests on 74 crystals, none a known magnet or with a U, 83 quadrupole couplings lay typically 10% from the measured ones, but small ones can be far off, and in four salts with nearly degenerate d orbitals Fe's Mössbauer splittings were mostly 1.6 to 3 times too large."}, "notes": ["The gradients are for atoms at rest. Vzz is the tensor's principal value of largest size. A coupling is the size of eQVzz/h, for the isotope's tabulated quadrupole moment Q (Stone, IAEA, INDC(NDS)-0833, 2021).", "The gradients are those of the magnetic state, whose order, uneven filling of the orbitals or slight distortion can give a site a gradient or an asymmetry that the structure's symmetry forbids. Where it makes a site's atoms differ, the largest is given. An NQR line leaves out the hyperfine field of that order, which would split it.", "The remaining notes are on the crystal's structure and ground state.", "In our tests on oxides of divalent Mn or Ni, the gap in r²SCAN with a U was mostly too narrow, by up to 1.8 eV.", "r²SCAN+U+rVV10 can choose the wrong magnetic order, or give one to a crystal that really has none."], "structure": {"cell": {"a": 5.104, "c": 6.683}, "sites": [["Mn", "1a", 0, 0, 0], ["S", "2d", "1/3", "2/3", 0.2391], ["O", "6g", 0.0769, 0.3755, 0.188], ["F", "2d", "1/3", "2/3", 0.4723]], "relaxed_in": "r²SCAN+U+rVV10 (U = 1.7 eV on Mn)", "starting_structure": "a guess, made by putting other elements into another crystal's structure, and relaxing or resizing it with learned potentials"}, "values": {"sites": {"Mn": {"Vzz_1e21_V_per_m2": -0.156, "asymmetry": 0.0, "Vzz_axis": "along c", "isotope": "55Mn", "quadrupole_coupling_size_MHz": 1.25, "highest_NQR_line_MHz": 0.374}, "S": {"Vzz_1e21_V_per_m2": 8.02, "asymmetry": 0.0, "isotope": "33S", "quadrupole_coupling_size_MHz": 13.5, "highest_NQR_line_MHz": 6.73}, "O": {"Vzz_1e21_V_per_m2": 13.6, "asymmetry": 0.16, "isotope": "17O", "quadrupole_coupling_size_MHz": 8.42, "highest_NQR_line_MHz": 2.51}, "F": {"Vzz_1e21_V_per_m2": 24.6, "asymmetry": 0.0}}}, "ground_state": {"method": "r²SCAN+U+rVV10", "program": "dft", "energy_above_hull_meV_per_atom": 0, "magnetic_order": "antiferromagnetic"}, "notes_on_the_results": {"notes": ["By Löwdin's projections, Mn's d orbitals hold 5.17 electrons, and dxy + dx²−y² − (dxz + dyz)/2 − dz² is 0.00, with z along the axis of Vzz. These counts move charge from anions to cations, so they compare only between sites with like neighbours, and to about 0.03 electron. A positive imbalance makes Vzz more positive, but uneven p orbitals, which aren't counted, often outweigh it."]}, "run_times": {"this_property": ["r²SCAN+U+rVV10 single point with electric field gradients (22 atoms, 144 k-points, spin-polarised): 32 s on 16 vCPUs (AMD EPYC).", "r²SCAN+U+rVV10 single point (22 atoms, 144 k-points, spin-polarised): 38 s on 16 vCPUs (AMD EPYC).", "Together these used 19 vCPU-minutes."]}}